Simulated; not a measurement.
{"formula": "Rb2Ta3Cl9", "space_group": "C2/m", "property": "Bader charges", "method": {"name": "r²SCAN+rVV10, with Bader's analysis of the density", "program": "our DFT code", "known_error": "In our tests on over 100 crystals, our DFT code's and VASP's mean charges of an element differed by 0.01 e in the median, and by about 0.3 e at most, in perchlorates, where our DFT code's match a calculation with all the electrons."}, "notes": ["Sites are numbered by element in the order of the structure's list, and are given only where an element's atoms differ by 0.05 e or more.", "A Bader charge is not an oxidation state: in a salt it's usually smaller, and in an alloy it also counts how the atoms share the space.", "Our own script averages the atoms' charges, and gives any maximum of the density on a bond between two like atoms of a non-metal or metalloid to those atoms.", "The values leave out spin–orbit coupling.", "The remaining notes are on the crystal's structure and ground state.", "The gap of a halide in r²SCAN+rVV10 is typically 25 to 35% too narrow, by our tests."], "structure": {"cell": {"a": 10.657, "b": 15.983, "c": 9.671, "beta": 118.06}, "sites": [["Rb", "8j", 0.1, 0.1544, 0.3233], ["Ta", "4i", 0.3991, 0, 0.1352], ["Ta", "8j", 0.1353, 0.41, 0.1396], ["Cl", "4g", 0, 0.2842, 0], ["Cl", "4i", 0.1729, 0, 0.6647], ["Cl", "4i", 0.2707, 0, 0.3009], ["Cl", "8j", 0.041, 0.3913, 0.326], ["Cl", "8j", 0.1921, 0.2049, 0.6826], ["Cl", "8j", 0.2181, 0.1086, 0.9944]], "relaxed_in": "r²SCAN+rVV10", "starting_structure": "a calculated one from the Alexandria database"}, "values": {"mean_charges_e": {"Rb": 0.87, "Ta": 1.43, "Cl": -0.67}, "charges_of_unlike_sites_e": {"Ta1": 1.48, "Ta2": 1.41, "Cl1": -0.65, "Cl2": -0.66, "Cl3": -0.73, "Cl4": -0.62, "Cl5": -0.74, "Cl6": -0.64}, "mean_basin_volumes_Å3": {"Rb": 27.9, "Ta": 13.8, "Cl": 29.2}}, "ground_state": {"method": "r²SCAN+rVV10", "program": "our DFT code", "energy_above_hull_meV_per_atom": 0, "magnetic_order": "none"}, "run_times": {"this_property": ["Our DFT code, r²SCAN+rVV10 single point with Bader charges (28 atoms, 60 k-points): 36 s on 16 vCPUs (Intel Xeon)."]}}